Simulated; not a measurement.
{"title": "Selective deposition: a molecule's loss from a full layer of hexyne [3-hexyne] on bare Mo(110), by H₂O [water]", "notation": "A star marks what is bound to the surface. Where an atom or a bond is called the face's, it may be the layer's.", "scope": "Only a few sorts of loss were searched, and “the by-product” is whatever leaves the layer. The co-reactant has to react within the layer. Any that splits elsewhere on the metal and diffuses in is left out. No other isomer of what leaves was searched.", "series": [{"series": "Selective deposition: a molecule's loss from a layer of hexyne [3-hexyne] on each surface, by H₂O [water]", "what_changes": "the surface"}, {"series": "Selective deposition: a molecule's loss from a layer of each inhibitor on bare Mo(110), by H₂O [water]", "what_changes": "the inhibitor"}, {"series": "Selective deposition: a molecule's loss from a layer of hexyne [3-hexyne] on bare Mo(110), by each co-reactant", "what_changes": "the co-reactant"}], "method": {"slab": "The slab was cut from the bulk crystal, with 4 atomic layers. The lowest 2 are held at the bulk's places. Its pattern was then repeated in a wider cell. It carries a layer of C₆H₉ from hexyne, held by C–Mo bonds (hexyne → C₆H₉* + ½ H₂), with 5 in the cell, or 3.3 per nm². Learned potentials proposed that packing, and it's full by our own criterion. For each sort of loss up to three molecules were tried, from the half that the potential finds better held (or the nearest pairs, for a disulfide), and the easiest is given. A weaker one may go sooner, and the last ones later. For this record DFT relaxed all but the 44 held atoms of the slab's 163 (Mo₈₈C₃₀H₄₅), in a periodic cell of 12.96 by 13.34 Å at 117° (1.54 nm²) that is 27.5 Å high.", "dft": "Plane-wave PAW DFT, with a cutoff of 540 eV (around which the plane waves fade out), a 2×2 mesh of k-points shifted from Γ by 0.5 and 0.5 of a step, Gaussian smearing of 0.2 eV and a dipole correction. Each gas is one molecule in a box, at the same cutoff. Structures were converged on r²SCAN+rVV10's own forces, to 0.03 eV/Å unless a doubt says otherwise, by our optimiser, in which a learned potential only chooses the next point. Each energy is then a single point with a search for lower electronic states, magnetic ones included. The values in optB88-vdW, rev-vdW-DF2 and RPBE are such single points on r²SCAN+rVV10's structures, and not those methods' own minima or saddles. RPBE has no dispersion term, so can put a state that dispersion binds, as it does a large adsorbed molecule, far too high.", "search_for_poses": "The bound state is the lowest unreacted one that the searches for reactions met, so only places near the reacting sites were tried.", "search_for_reactions": "The sorts of reaction were chosen by rule, from the molecule's groups and the face's sites. Each was searched with the potential PET-MAD (PET-MAD-S 1.6, learned from r²SCAN without spin), with D3(BJ) added, from many docked starts at a few sites of each kind, by climbing from half-made bonds and by driving them. DFT followed the likeliest paths of the likeliest sorts, going by their tops and by how firmly their products are held. A product is its own path's, and a lower one may lie at another site. A saddle has a negative curvature in DFT, and was followed down on both sides. No barrier was searched for between the gas, the bound state and a path's own start. A lower path, or another reaction altogether, may exist.", "warnings": "The optimiser's points go through the program's interface for dynamics, which can warn of a trajectory's energy whenever the search jumps to an unrelated structure. A real change of electronic state at a given structure shows against its single point, and is then listed as a doubt.", "states": "All of these are r²SCAN+rVV10's, unless a key names another method. An atom's number is its place in the cell, and a bonded neighbour is any atom within about 1.3 times the sum of the covalent radii, which at a saddle can be a mere contact. Energies count from the surface before the step, with any arriving gas far away. An imaginary wavenumber is from DFT's curvature along a direction that the optimiser's model gave, so its size is a lower limit. Where a molecule has no bound empty level, its LUMO is a state of its box. A d band's centre is taken from 10 eV below the Fermi level to 5 eV above. The dipole is the whole cell's, and is positive where its positive end is on top. Lists of vibrations hold the other atoms still, and so can give a smaller imaginary one. Positions are those of the molecule and the atoms that hold it, with the vacuum along +z."}, "known_errors": ["This method's transition states missed our check against measurements: r²SCAN+rVV10 put 18 of 19, mostly of small molecules on silicon and metals, lower against the gas than experiments do, and was off by 0.38 eV on average (76% of their mean size, or 3.7 decades in a rate at 250 °C), and rev-vdW-DF2 by 0.30 eV (59%). A second check judged r²SCAN+rVV10's mean errors by pass marks that we fixed beforehand. Its measurements are mostly of small molecules, and its desorptions mostly of weakly bound ones, near 200 K. The 55 free-energy barriers to desorption from metals were 22% off, mostly too high, which passes, but is no better than guessing one value for all (rev-vdW-DF2 was 30% off, mostly too low, and misses). Without Au and Ag r²SCAN+rVV10's error is 32%, which would miss. The 31 on bare oxides and graphite were 18% off, which passes (rev-vdW-DF2 was 29% off, and misses). The 20 prefactors of desorption were 1.5 decades off, mostly too high, which only just passes, but is no better than guessing one value for all. The 16 free-energy barriers to a first reaction on metals were 26% off, mostly too low, which misses (rev-vdW-DF2 was 26% off, mostly too low, and misses). The 14 free-energy barriers to a layer's decomposition on metals were 51% off, mostly too high, which misses, and is no better than guessing one value for all (rev-vdW-DF2 was 50% off, and misses). The worst was four times too high, in a perfect layer that left its fragments no free site, and 3 more layers gave no value. The 10 chances that a precursor reacts at a collision were 4.2 decades off, too high in 8, which misses, and is no better than guessing one value for all (rev-vdW-DF2 was 4.0 decades off, too high in 8, and misses). About half of those references are our estimates from the dose that saturates a face, whereas the calculation is for its best site. The 12 chances that H₂ or CH₄ reacts at a collision with a metal were 1.6 decades off, too high in 12, which passes (rev-vdW-DF2 was 1.0 decades off, too high in 10, and passes). The 43 full layers' densities were 27% off, which misses. On metals the outcome was right for 42 of 43 molecules that react on heating, and 18 of 27 that leave whole, which misses. Another 5 of its slowest cases hadn't ended. No rate was checked for a precursor of Mo, Ru or Hf, on a native oxide, or for any precursor on a layer.", "Outside the rates, energies are electronic ones, extrapolated to no smearing, with no zero-point, thermal or entropy terms and no spin–orbit coupling. They hold for this slab and coverage, and the slab's size wasn't varied for this case.", "The layer is one small, perfect patch, and its neighbours' rearranging adds noise to every energy. A molecule beside a gap, a step or an earlier loss may go much sooner. One that has made further bonds to the face or to its neighbours, which this layer leaves out, may go much later.", "These are calculated steps on ideal slabs, and no forecast of whether or where a film grows, even where the methods agree. A rule that we built on such steps called 22 of 50 published cases of selective deposition rightly (44%), where always saying “no selectivity” gets 25."], "doubts": ["Some of these results are doubtful; see the notes after them."], "binding": {"value": {"quantity": "adsorption energy, which is negative where it binds. With its sign turned it's the barrier to desorption, if none lies in the way of adsorption", "eV": {"r²SCAN+rVV10": -0.52, "optB88-vdW": -0.41, "rev-vdW-DF2": -0.4, "RPBE": 0.2}, "agreement": "The slab's 3 methods with dispersion agree on the sign, and span 0.12 eV, or 23% of r²SCAN+rVV10's value. RPBE, without dispersion, has the opposite sign to r²SCAN+rVV10."}, "held_by": "1 bond between its O and the face's Mo", "shortest_distances_Å": {"its O to the face's Mo": 2.25}, "its_most_stretched_bond": "O–H, by 4%", "states": {"the surface alone": {"bonded_neighbours_Å": {"Mo85": "10 Mo at 2.63 to 3.26"}, "bader_charges_e": {"Mo85": -0.07}, "work_function_eV": 3.37, "d_band_centres_from_the_fermi_level_eV": {"Mo85": -0.31}, "dipole_e_Å": 1.25}, "the free molecule": {"bonded_neighbours_Å": {"O164": "H165 0.96, H166 0.96", "H166": "O164 0.96"}, "bader_charges_e": {"O164": -1.13, "H166": 0.57}, "homo_lumo_gap_eV": {"r²SCAN+rVV10": 7.22}}, "the bound molecule": {"bonded_neighbours_Å": {"Mo85": "O164 2.25, 10 Mo at 2.69 to 3.27", "O164": "H166 0.99, H165 1.00, Mo85 2.25", "H166": "O164 0.99"}, "bader_charges_e": {"Mo85": 0.18, "O164": -1.24, "H166": 0.59, "sum over the atoms from the gas": -0.06}, "work_function_eV": 3.39, "dipole_e_Å": 1.23}}, "vibrations": {"method": "r²SCAN+rVV10, harmonic, with imaginary wavenumbers written as negative", "moving_atoms": "H2O", "zero_point_energy_less_the_reactants_eV": 0.09, "wavenumbers_per_cm": [3305, 3026, 1568, 842, 750, 548, 322, 221, 165]}, "positions_Å": "Mo85 0.38 2.71 12.68; O164 0.63 2.64 14.91; H165 1.61 2.83 14.87; H166 0.55 1.66 14.94"}, "reactions": [{"sort": "the group's replacement by the co-reactant", "equation": "C₆H₉* + H₂O → hexyne + OH*", "reacting_bonds": {"where_the_path's_search_began": "at a Mo atom bonded to two C and ten Mo, for the first molecule that was tried", "bonds_to_form": ["H165–C105"], "bonds_to_break": ["O164–H165"], "pairs_that_the_search_drew_together": ["O164–Mo74"], "bonds_free_to_break_or_stay": ["C105–Mo73", "C105–Mo74", "C106–Mo74", "C106–Mo78", "C106–Mo79", "C107–Mo78", "C107–Mo79", "C107–Mo83"]}, "outcome": "One saddle was found on the path.", "values": [{"quantity": "barrier, from the bound molecule to the highest saddle", "eV": {"r²SCAN+rVV10": 0.49, "optB88-vdW": 0.44, "rev-vdW-DF2": 0.47, "RPBE": 0.56}, "agreement": "The slab's 3 methods with dispersion span 0.05 eV, or 10% of r²SCAN+rVV10's value."}, {"quantity": "energy of the highest saddle, from the reactants apart", "eV": {"r²SCAN+rVV10": -0.03, "optB88-vdW": 0.03, "rev-vdW-DF2": 0.06, "RPBE": 0.75}, "agreement": "The slab's 3 methods with dispersion lie on both sides of zero, and span 0.09 eV."}, {"quantity": "reaction energy with all the products on the surface, from the reactants apart", "eV": {"r²SCAN+rVV10": -1.09, "optB88-vdW": -1.05, "rev-vdW-DF2": -0.93, "RPBE": -0.3}, "agreement": "The slab's 3 methods with dispersion agree on the sign, and span 0.16 eV, or 15% of r²SCAN+rVV10's value. RPBE, without dispersion, has the same sign as r²SCAN+rVV10."}, {"quantity": "reaction energy with the by-product in the gas, from the reactants apart", "eV": {"r²SCAN+rVV10": 1.12, "optB88-vdW": 0.85, "rev-vdW-DF2": 1.03, "RPBE": -0.73}, "agreement": "The slab's 3 methods with dispersion agree on the sign, and span 0.27 eV, or 24% of r²SCAN+rVV10's value. RPBE, without dispersion, has the opposite sign to r²SCAN+rVV10."}, {"quantity": "desorption energy of the by-product, which includes the surface's relaxation afterwards, with no barrier searched for", "eV": {"r²SCAN+rVV10": 2.21, "optB88-vdW": 1.9, "rev-vdW-DF2": 1.95, "RPBE": -0.42}, "agreement": "The slab's 3 methods with dispersion agree on the sign, and span 0.31 eV, or 14% of r²SCAN+rVV10's value. RPBE, without dispersion, has the opposite sign to r²SCAN+rVV10."}], "states": [{"state": "the path's start", "is": "a minimum", "energy_eV": -0.35, "lengths_Å": {"H165–C105": 2.34, "O164–H165": 0.98, "O164–Mo74": 3.37, "C105–Mo73": 3.35, "C105–Mo74": 2.41, "C106–Mo74": 2.29, "C106–Mo78": 2.13, "C106–Mo79": 2.33, "C107–Mo78": 2.17, "C107–Mo79": 2.17, "C107–Mo83": 2.34}, "other_bonds_since_the_reactants": "Mo85–O164 formed, and Mo73–H113 parted"}, {"state": "the saddle", "is": "a saddle", "energy_eV": -0.03, "lengths_Å": {"H165–C105": 1.49, "O164–H165": 1.21, "O164–Mo74": 3.04, "C105–Mo73": 3.55, "C105–Mo74": 2.44, "C106–Mo74": 2.28, "C106–Mo78": 2.18, "C106–Mo79": 2.28, "C107–Mo78": 2.16, "C107–Mo79": 2.2, "C107–Mo83": 2.35}, "angles_deg": {"O164–H165–C105": 168, "Mo73–C105–H165": 116, "Mo74–C105–H165": 69}, "imaginary_wavenumber_per_cm": 1386, "bonded_neighbours_Å": {"Mo73": "10 Mo at 2.60 to 3.18", "Mo74": "C106 2.28, C105 2.44, 10 Mo at 2.70 to 3.26", "Mo78": "C107 2.16, C106 2.18, 10 Mo at 2.51 to 3.14", "Mo79": "C152 2.18, C107 2.20, C106 2.28, 10 Mo at 2.62 to 3.28", "Mo83": "C107 2.35, 10 Mo at 2.66 to 3.18", "C105": "H113 1.10, C106 1.48, C104 1.54, Mo74 2.44", "C106": "C107 1.43, C105 1.48, Mo78 2.18, Mo79 2.28, Mo74 2.28", "C107": "C106 1.43, C108 1.51, Mo78 2.16, Mo79 2.20, Mo83 2.35", "O164": "H166 0.98, H165 1.21, Mo85 2.11", "H165": "O164 1.21"}, "bader_charges_e": {"Mo73": 0.03, "Mo74": 0.32, "Mo78": 0.32, "Mo79": 0.64, "Mo83": 0.21, "C105": -0.28, "C106": -0.62, "C107": -0.6, "O164": -1.2, "H165": 0.44}, "work_function_eV": 3.4, "dipole_e_Å": 1.22, "other_bonds_since_the_reactants": "Mo85–O164 formed, and Mo73–H113 parted"}, {"state": "the path's end", "is": "a minimum", "energy_eV": -1.09, "lengths_Å": {"H165–C105": 1.13, "O164–H165": 2.98, "O164–Mo74": 3.31, "C105–Mo73": 3.52, "C105–Mo74": 2.71, "C106–Mo74": 2.28, "C106–Mo78": 2.25, "C106–Mo79": 2.21, "C107–Mo78": 2.14, "C107–Mo79": 2.24, "C107–Mo83": 2.34}, "bonded_neighbours_Å": {"Mo73": "10 Mo at 2.60 to 3.16", "Mo74": "C106 2.28, 10 Mo at 2.65 to 3.27", "Mo78": "C107 2.14, C106 2.25, 10 Mo at 2.50 to 3.15", "Mo79": "C152 2.17, C106 2.21, C107 2.24, 10 Mo at 2.63 to 3.28", "Mo83": "C107 2.34, 10 Mo at 2.65 to 3.19", "C105": "H113 1.09, H165 1.13, C106 1.52, C104 1.53", "C106": "C107 1.44, C105 1.52, Mo79 2.21, Mo78 2.25, Mo74 2.28", "C107": "C106 1.44, C108 1.51, Mo78 2.14, Mo79 2.24, Mo83 2.34", "O164": "H166 0.97, Mo85 1.95", "H165": "C105 1.13"}, "bader_charges_e": {"Mo73": 0.01, "Mo74": 0.26, "Mo78": 0.3, "Mo79": 0.68, "Mo83": 0.21, "C105": 0.04, "C106": -0.63, "C107": -0.61, "O164": -1.15, "H165": -0.06}, "work_function_eV": 3.39, "dipole_e_Å": 1.23, "other_bonds_since_the_reactants": "Mo85–O164 formed, and Mo73–H113 parted"}, {"state": "the surface after the step", "is": "a minimum", "lengths_Å": {"O164–Mo74": 2.09}, "bonded_neighbours_Å": {"Mo73": "10 Mo at 2.62 to 3.15", "Mo74": "O164 2.09, 10 Mo at 2.62 to 3.16", "Mo78": "10 Mo at 2.59 to 3.16", "Mo79": "C152 2.15, O164 2.24, 10 Mo at 2.67 to 3.20", "Mo83": "10 Mo at 2.64 to 3.15", "O164": "H166 0.96, Mo74 2.09, Mo85 2.20, Mo79 2.24"}, "bader_charges_e": {"Mo73": -0.02, "Mo74": 0.18, "Mo78": -0.13, "Mo79": 0.48, "Mo83": -0.07, "O164": -1.26}, "work_function_eV": 3.44, "dipole_e_Å": 1.2, "other_bonds_since_the_reactants": "Mo79–O164 and Mo85–O164 formed"}, {"state": "the leaving gas", "is": "a molecule of C₆H₁₀", "lengths_Å": {"H165–C105": 1.09}, "bonded_neighbours_Å": {"C105": "H113 1.09, H165 1.09, C106 1.45, C104 1.53", "C106": "C107 1.21, C105 1.45", "C107": "C106 1.21, C108 1.45", "H165": "C105 1.09"}, "bader_charges_e": {"C105": 0.15, "C106": -0.21, "C107": -0.21, "H165": 0.01}, "homo_lumo_gap_eV": {"r²SCAN+rVV10": 5.91}}], "vibrations_at_its_top": {"method": "r²SCAN+rVV10, harmonic, with imaginary wavenumbers written as negative", "moving_atoms": "C6H11O", "zero_point_energy_less_the_reactants_eV": -0.02, "wavenumbers_per_cm": [3438, 3110, 3099, 3097, 3085, 3080, 3019, 3008, 2898, 2607, 1522, 1499, 1491, 1479, 1470, 1468, 1396, 1377, 1338, 1326, 1307, 1289, 1263, 1118, 1089, 1080, 1071, 1043, 988, 923, 888, 816, 769, 692, 674, 650, 519, 486, 452, 434, 360, 312, 271, 251, 240, 224, 211, 208, 165, 159, 155, 125, 109, -1388]}, "positions_Å": {"the saddle": "Mo73 1.21 8.15 12.55; Mo74 0.66 5.47 12.72; Mo78 -1.47 7.66 12.56; Mo79 -2.03 4.80 12.77; Mo83 -4.14 6.97 12.69; Mo85 0.34 2.70 12.73; C104 -0.06 5.72 16.58; C105 0.14 5.88 15.07; C106 -0.94 6.26 14.14; C107 -2.36 6.49 14.14; C108 -3.30 6.85 15.26; C109 -2.92 8.08 16.05; H110 -0.96 6.23 16.93; H111 0.78 6.15 17.12; H112 -0.14 4.67 16.90; H113 1.00 6.56 14.93; H114 -4.34 7.03 14.85; H115 -3.47 6.00 15.92; H116 -2.01 7.91 16.64; H117 -3.71 8.38 16.74; H118 -2.71 8.90 15.36; O164 0.49 3.23 14.77; H165 0.44 4.45 14.83; H166 1.43 3.03 14.94", "the surface after the step": "Mo73 1.13 8.08 12.56; Mo74 0.84 5.47 12.59; Mo78 -1.56 7.53 12.57; Mo79 -1.91 4.84 12.76; Mo83 -4.18 7.01 12.58; Mo85 0.38 2.68 12.67; O164 -0.15 4.33 14.04; H166 -0.03 4.40 14.99"}}], "rates": {"about": "Rates are by transition-state theory, from each named method's energies on r²SCAN+rVV10's structures, with a value for each temperature. The spread is the range of the methods' logarithms. rev-vdW-DF2 and optB88-vdW are close kin, so their agreement shows little. Gases are ideal, with their translation, rigid rotation, symmetry number and spin. Calculated vibrations are r²SCAN+rVV10's harmonic ones, of the whole molecule and of the surface's light atoms that it engages. A small imaginary one counts as real, and any under 50 cm⁻¹ is raised to that. Every site is taken to cover 0.2 nm², to match the calculated one, to ignore its neighbours and to trap each molecule that strikes it while it's empty. Desorption follows from that by detailed balance. “At once” marks a constant over kT/h, about 10¹³ s⁻¹, where this theory fails and no spread is given. A reaction's rate is how fast an unreacted site is converted for good, if that were its only reaction. A layer's group that leaves as a molecule counts as lost only once it's in the gas. The rate includes the wait for a molecule, so it can't exceed the collisions, and methods that all reach that limit may still differ on the barrier. Tunnelling, other conformers and a weakly bound molecule's free gliding are left out, so the spread isn't the whole error. These are single steps on an ideal face, and not rates of growth.", "celsius": [150, 250, 350, 450], "gas_pressure_Pa": 10, "log10_collisions_with_a_site_per_second": [4.8, 4.7, 4.7, 4.7], "the_whole_molecule": {"vibrations": "calculated", "entropy_of_adsorption_J_per_mol_K_at_250_C_and_1_bar": -158, "desorption": {"log10_prefactor_per_second_at_250_C": 16.8, "arrhenius_activation_energy_eV_at_250_C": {"r²SCAN+rVV10": 0.45}, "log10_rate_constant_per_second": {"r²SCAN+rVV10": [11.4, 12.4, "at once", "at once"], "rev-vdW-DF2": [12.8, "at once", "at once", "at once"], "optB88-vdW": [12.7, "at once", "at once", "at once"], "spread": [1.4, null, null, null]}}, "log10_share_of_sites_taken_if_it_did_not_react": {"r²SCAN+rVV10": [-6.6, -7.7, -8.4, -8.9], "rev-vdW-DF2": [-8.0, -8.8, -9.4, -9.7], "optB88-vdW": [-7.9, -8.7, -9.3, -9.7], "spread": [1.4, 1.1, 1.0, 0.8]}}, "reactions": [{"equation": "C₆H₉* + H₂O → hexyne + OH*", "vibrations": "calculated", "over_its_transition_state_from_the_bound_molecule": {"log10_prefactor_per_second_at_250_C": 13.2, "arrhenius_activation_energy_eV_at_250_C": {"r²SCAN+rVV10": 0.41, "rev-vdW-DF2": 0.39, "optB88-vdW": 0.36}, "log10_rate_constant_per_second": {"r²SCAN+rVV10": [8.3, 9.3, 9.9, 10.4], "rev-vdW-DF2": [8.6, 9.5, 10.1, 10.5], "optB88-vdW": [9.0, 9.8, 10.4, 10.8], "spread": [0.7, 0.5, 0.5, 0.4]}}, "log10_reverse_rate_constant_per_second": {"r²SCAN+rVV10": [2.1, 4.2, 5.7, 6.7], "rev-vdW-DF2": [3.0, 4.9, 6.3, 7.2], "optB88-vdW": [2.1, 4.2, 5.6, 6.7], "spread": [0.9, 0.7, 0.7, 0.5]}, "desorption_of_its_by_product": {"log10_prefactor_per_second_at_250_C": 20.0, "arrhenius_activation_energy_eV_at_250_C": {"r²SCAN+rVV10": 2.19, "rev-vdW-DF2": 1.93, "optB88-vdW": 1.88}, "log10_rate_constant_per_second": {"r²SCAN+rVV10": [-6.1, -1.1, 2.3, 4.7], "rev-vdW-DF2": [-3.0, 1.4, 4.4, 6.5], "optB88-vdW": [-2.4, 1.9, 4.8, 6.9], "spread": [3.7, 3.0, 2.5, 2.2]}}, "log10_chance_that_a_colliding_molecule_reacts_before_it_leaves": {"r²SCAN+rVV10": [-11.3, -8.5, -6.6, -5.3], "rev-vdW-DF2": [-10.2, -7.6, -5.8, -4.7], "optB88-vdW": [-8.1, -5.9, -4.5, -3.8], "spread": [3.2, 2.6, 2.1, 1.5]}, "log10_rate_per_site_per_second": {"r²SCAN+rVV10": [-6.7, -3.8, -1.9, -0.6], "rev-vdW-DF2": [-5.4, -2.8, -1.1, 0.0], "optB88-vdW": [-3.4, -1.2, 0.2, 0.9], "spread": [3.3, 2.6, 2.1, 1.5]}}]}, "notes_on_the_results": {"doubts": ["The layer is crowded, in that its weakest molecule gains 1.1 eV less than a lone one in r²SCAN+rVV10. Any one molecule's loss can relieve that, so a fast loss may only thin the layer."]}, "run_times": ["r²SCAN+rVV10 relaxation, with the learned potential PET-MAD choosing the steps, 5 runs (150 to 166 atoms): 336 to 1,203 s each on 16 vCPUs (AMD EPYC, Intel Xeon).", "r²SCAN+rVV10 single point, with a search for lower electronic states, 8 runs (150 to 166 atoms): 1,589 to 1,893 s each on 16 vCPUs (AMD EPYC).", "r²SCAN+rVV10 relaxation of a molecule in the DFT code, with the learned potential PET-MAD choosing the steps, 2 runs (3 to 16 atoms): 14 to 62 s each on 8 vCPUs (AMD EPYC, Intel Xeon).", "r²SCAN+rVV10 single point of a molecule in the DFT code, with a search for lower electronic states, 2 runs (3 to 16 atoms): 15 to 45 s each on 8 vCPUs (AMD EPYC).", "search for the step's paths with the learned potential PET-MAD and D3(BJ) (166 atoms): 5,192 s on 32 vCPUs (AMD EPYC).", "r²SCAN+rVV10 search for saddles and their ends in the DFT code, with the learned potential PET-MAD choosing the steps (166 atoms): 1,925 s on 16 vCPUs (AMD EPYC).", "anneals by molecular dynamics, and relaxations with a learned potential, and not DFT (150 atoms): 64 s on one shared H100.", "rev-vdW-DF2 single point of a molecule in the DFT code, with a search for lower electronic states, 2 runs (3 to 16 atoms): 9 to 68 s each on 8 vCPUs (AMD EPYC, Intel Xeon).", "optB88-vdW single point of a molecule in the DFT code, with a search for lower electronic states, 2 runs (3 to 16 atoms): 16 to 45 s each on 8 vCPUs (AMD EPYC, Intel Xeon).", "RPBE single point of a molecule in the DFT code, with a search for lower electronic states, 2 runs (3 to 16 atoms): 6 to 23 s each on 8 vCPUs (AMD EPYC, Intel Xeon).", "rev-vdW-DF2 single point, with a search for lower electronic states (163 atoms): 734 s on 16 vCPUs (AMD EPYC).", "optB88-vdW single point, with a search for lower electronic states (163 atoms): 782 s on 16 vCPUs (AMD EPYC).", "RPBE single point, with a search for lower electronic states (163 atoms): 768 s on 16 vCPUs (AMD EPYC).", "rev-vdW-DF2 single points on 4 structures in the DFT code, with a search for lower electronic states (166 atoms): 3,939 s on 16 vCPUs (AMD EPYC).", "optB88-vdW single points on 4 structures in the DFT code, with a search for lower electronic states (166 atoms): 3,226 s on 16 vCPUs (AMD EPYC).", "RPBE single points on 4 structures in the DFT code, with a search for lower electronic states (166 atoms): 3,272 s on 16 vCPUs (AMD EPYC).", "r²SCAN+rVV10 force constants by finite differences in the DFT code, 10 runs (150 to 166 atoms): 666 to 6,882 s each on 16 vCPUs (AMD EPYC, Intel Xeon).", "r²SCAN+rVV10 force constants by finite differences in the DFT code, 2 runs (3 to 16 atoms): 57 to 961 s each on 8 vCPUs (AMD EPYC)."]}